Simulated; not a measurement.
{"formula": "Mg6Ag3Zn", "space_group": "P2_1/m", "property": "plasma frequency and Fermi velocity", "method": {"name": "r²SCAN", "program": "The DFT code and BoltzTraP2 26.3.1", "known_error": "In our tests on 28 metals, its plasma frequencies missed the measured ones by 13% in the median and were mostly too high, most of all in the magnets Fe and FeSn, at 1.7 and 2.6 times the measured."}, "notes": ["BoltzTraP2 interpolated the bands from 8880 irreducible k-points. The sums over the Fermi surface are at 300 K, without spin–orbit coupling. The plasma frequency is Drude's, unscreened. All electrons are taken to have one mean free path λ, which isn't calculated. Correlations that make electrons heavier are left out."], "structure": {"cell": {"a": 8.169, "b": 4.721, "c": 10.017, "beta": 105.94}, "sites": [["Mg", "2e", 0.038, 0.25, 0.4059], ["Mg", "2e", 0.2529, 0.25, -0.0074], ["Mg", "2e", 0.3484, 0.25, 0.3018], ["Mg", "2e", 0.4329, 0.25, 0.6057], ["Mg", "2e", 0.6578, 0.25, 0.1957], ["Mg", "2e", 0.8613, 0.25, 0.81], ["Ag", "2e", 0.1432, 0.25, 0.7018], ["Ag", "2e", 0.7385, 0.25, 0.5114], ["Ag", "2e", 0.9595, 0.25, 0.1061], ["Zn", "2e", 0.5559, 0.25, 0.8934]], "relaxed_in": "r²SCAN", "starting_structure": "a calculated one from the Alexandria database"}, "values": {"plasma_frequency_eV": 6.41, "rms_fermi_velocity_1e5_m_per_s": 10.5, "resistivity_times_mean_free_path_1e-16_ohm_m2": 13.2, "lowest_plasma_frequency_eV": 5.94, "highest_plasma_frequency_eV": 6.86, "resistivity_times_mean_free_path_along_best_axis_1e-16_ohm_m2": 11.6, "resistivity_times_mean_free_path_along_worst_axis_1e-16_ohm_m2": 15.0}, "ground_state": {"method": "r²SCAN", "program": "dft", "energy_above_hull_meV_per_atom": 27, "magnetic_order": "none"}, "notes_on_the_results": {"notes": ["The plasma frequency is 6.86 eV along b, 6.40 at 8° from [10−1] and 5.94 at 20° from [101], with a root mean square of 6.41. On their own k-mesh, these sums have 0.26 states per eV and atom at the Fermi level.", "The resistivity times λ is 11.6 × 10⁻¹⁶ Ω m² along b, 13.3 at 6° from [10−1] and 15.0 at 18° from [101], with a harmonic mean of 13.2."]}, "run_times": {"this_property": ["r²SCAN single point with band energies, 25 runs (20 atoms, 120 k-points): from 18 s (bands at 155 k-points) to 2.3 min (bands at 807 k-points) on 16 vCPUs, summing to 25 min.", "BoltzTraP2, band interpolation and Boltzmann transport, 5 runs (20 atoms, 10 bands): from 8 s (63 irreducible k-points) to 71 s (3,108 irreducible k-points) on 4 vCPUs (AMD EPYC), summing to 1.9 min.", "BoltzTraP2, band interpolation and Boltzmann transport (20 atoms, 10 bands, 8,880 irreducible k-points): 4.4 min on 32 vCPUs (AMD EPYC).", "Together these used 9.1 vCPU-hours."]}}